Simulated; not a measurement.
{"property": "hyperfine couplings of a paramagnetic defect, as ESR and ENDOR would see them", "host": "β-Si₃N₄", "formula": "Si3N4", "defect": "Pd on a site of Si", "symbol": "Pd_Si", "charge": -3, "spin_S": "1/2", "method": "Every coupling is calculated by DFT, and not measured, in the plane-wave PAW program VASP 6.6.1 (a patched build), with the tensors as in Szász, Hornos, Marsman and Gali (Phys. Rev. B 88, 075202). Each is under its method's name: the screened hybrid HSE06; DD-PBE0, an unscreened hybrid with a share of 1/ε∞ = 0.248 of exact exchange (with ε∞ from r²SCAN in our DFT code); the meta-GGA r²SCAN; or the GGA PBEsol. With less exact exchange a trapped carrier tends to spread further. The cell has 168 sites, on r²SCAN's lattice from our DFT code, with the Γ point alone, a cutoff of 400 eV and the PAW files N, Pd_sv_GW and Si_GW. The starting structure and the spin came from an earlier search over sites, shapes and spins, in r²SCAN and HSE06 in our DFT code. HSE06 relaxed it at that spin, aiming at forces under 0.05 eV/Å. Each method was then made self-consistent at that one structure and spin, from HSE06's orbitals. The contact term includes VASP's perturbative term for the core's polarisation at N and Pd, which VASP finds with a GGA's potential in every method. It leaves out the frozen core's polarisation at Si. No quadrupole coupling is given for Pd, as the field gradient there depends too much on the PAW file or on spin–orbit coupling. The calculation is scalar-relativistic, with no spin–orbit coupling, and so has no g shift and no orbital term. It has no vibrations either. Nuclear spins, moments and abundances are from EasySpin's table, after Stone (IAEA INDC(NDS)-0658 and 0650).", "lab_check": "For transition-metal guests' own nuclei, the method missed its check against 28 measured couplings: HSE06's median error in a coupling's size was 39%, with 8 within 30%. DD-PBE0's was 39%, r²SCAN's 51% and PBEsol's 48%. Even the 16 d³ and d⁵ ions of V to Fe, which have little orbital moment, were all too small in size in HSE06, by 30 to 57%. The 5 d⁷ and d⁸ ions of Co, Ni and Cu, whose orbital term is left out, were all too large, by 15 to 216%. For nuclei other than transition-metal guests' own, the method passed its check against 73 measured couplings of 45 centres: HSE06's median error in a coupling's size was 7%, with 65 within 30%. DD-PBE0's was 7%, r²SCAN's 10% and PBEsol's 19%. HSE06's median error in 16 measured quadrupole couplings' sizes was 8%, and 58 of 71 centres had the point group of their source's model. Signs weren't checked, and many of the measured values were read from abstracts or from others' tables. Another 8 measured centres have no finished calculation.", "known_error": "In tests in HSE06 on a few centres, the largest coupling of the atom with the most spin changed by up to 7% in a cell twice as large (5 centres, in SiC, AlN, Si₃N₄ and HfO₂), by up to 3% with a higher cutoff and finer grids (9 centres), and by under 1% when relaxed further (10). In the first two of those tests, weaker couplings changed by up to 11% and 6%. All of those were at the Γ point. For five more centres in smaller cells of InGaZnO₄, In₂O₃ and ZnO, three of them at a mean-value point, the higher cutoff and finer grids changed none by over 4%. In narrower gaps the spin reaches further, and the errors are larger: for Se⁺ in Si, in PBEsol, 512 sites on a mesh changed the nearest Si's coupling by about 20%, and a weaker one by over a factor of two. Each PAW file was tested on a few small radicals or free ions, against all-electron X2C in PySCF in the same functional, with the coupling's operator by our own code. Each isotope below has VASP's error in a for the worst test with s-like spin, and for the worst with pure p or d spin, whose a comes from polarisation alone, where there was such a test. Those errors are percentages of the all-electron HSE06 value, and a positive one lies on the side away from zero. With p or d spin, much of r²SCAN's and PBEsol's difference from HSE06 in a is this error in the core's treatment, so b and the atoms' spins compare the functionals more fairly. The field gradients weren't tested in that way. Quadrupole couplings of B, Zn, Ga, Ge and In may be somewhat off. Searching 47 defects again, with three times the random moves, found a state that was over 0.1 eV lower at 5 of their 154 stable charges (3%), all in oxides.", "definitions": "Couplings are for H = S·A·I, with the state's whole spin S, and include the sign of the isotope's magnetic moment. The isotropic part a is the contact term. The axial part b is half of the dipolar principal value of largest size, so an axial tensor has a + 2b along its axis and a − b across it. At g = 2, 28.0 MHz splits a line by 1 mT. Vzz is the electric field gradient's principal value of largest size, and η is |Vxx − Vyy|/|Vzz|. In the methods other than HSE06, b and Vzz are from the principal values whose axes lie nearest to HSE06's. An atom's spin is the net spin, in electrons, of all the space that is nearer to it than to any other atom, so a vacancy's is shared among its neighbours. The parts by angular momentum are those within its PAW sphere, which misses much of a diffuse orbital and can take in some of a neighbour's. Places are in Å from the defect's middle. They and the axes are in the Cartesian frame of the primitive cell below. A small v is a vacancy.", "notes": ["Spin lies in the d shell of Pd. Except in high-spin d⁵ and octahedral d³, the missing orbital term can change its couplings by up to a factor of three, or even their sign."], "structure_in_HSE06": {"in_words": "One Pd lies 0.46 Å from a 4-fold site of Si, with 4 N at 2.01 to 2.26 Å and 1 Si at 2.41 Å. Of the host's other atoms, these have drawn together: Si–N from 3.11 to 2.12 Å.", "atoms_as_element_x_y_z_spin": ["Pd 0.00 0.00 0.00 0.66", "N 1.91 -0.44 0.43 0.04", "N -1.46 0.11 -1.44 0.03", "N 0.27 2.08 0.35 0.15", "N -0.91 -0.29 2.05 0.00", "Si -0.02 0.27 -2.39 0.00"]}, "spin_on_all_atoms_by_element": {"HSE06": {"N": 0.29, "Pd": 0.66, "Si": 0.05}, "DD-PBE0": {"N": 0.28, "Pd": 0.66, "Si": 0.05}, "r²SCAN": {"N": 0.33, "Pd": 0.62, "Si": 0.05}, "PBEsol": {"N": 0.36, "Pd": 0.56, "Si": 0.07}}, "isotopes": {"¹⁰⁵Pd": {"I": "5/2", "γ/2π_MHz/T": -1.959, "Q_barn": 0.66, "natural_abundance_percent": 22.33, "tests_on_radicals": {"with pure d spin": {"all_electron_a_in_HSE06_MHz": 134, "VASP's_error_percent": {"HSE06": 2, "r²SCAN": 11, "PBEsol": 0}}}}, "¹⁴N": {"I": "1", "γ/2π_MHz/T": 3.078, "Q_barn": 0.02044, "natural_abundance_percent": 99.632, "tests_on_radicals": {"with s-like spin": {"all_electron_a_in_HSE06_MHz": 127, "VASP's_error_percent": {"HSE06": 2, "r²SCAN": 13, "PBEsol": 5}}, "with pure p spin": {"all_electron_a_in_HSE06_MHz": 26.2, "VASP's_error_percent": {"HSE06": 6, "r²SCAN": 67, "PBEsol": 22}}, "VASP's_error_in_b_in_HSE06_percent": 3}}, "²⁹Si": {"I": "1/2", "γ/2π_MHz/T": -8.465, "natural_abundance_percent": 4.6832, "tests_on_radicals": {"with s-like spin": {"all_electron_a_in_HSE06_MHz": -416, "VASP's_error_percent": {"HSE06": 1, "r²SCAN": -5, "PBEsol": 2}}, "with pure p spin": {"all_electron_a_in_HSE06_MHz": -145, "VASP's_error_percent": {"HSE06": 3, "r²SCAN": -15, "PBEsol": 8}}, "VASP's_error_in_b_in_HSE06_percent": -1}}}, "about_the_shells": "No symmetry was imposed on the runs. The approximate point group has those of the crystal's operations that keep the nearby atoms within 0.07 Å (0.2 Å in a flexible network, if its bonds match), and the main spins and their couplings within 15%, in HSE06 or on a mesh if one was run. Spins and tensors are averaged over it, since the supercell and its k-point often have less symmetry than the defect. Where they split like nuclei by more than that, the group found is too low. A shell is the nuclei of one element that lie about as far from the defect's middle and whose principal values match within about 5% of the largest, by symmetry or by chance. Its values are their mean, and its place, neighbours and axis are those of one of them. Only the defect's own atoms, those with the most spin and the most strongly coupled are given, and none that lies nearly as close to the defect's image in the next cell. The values are for one frozen structure, whose spin can be gathered on fewer atoms than ESR finds. A real centre that hops or tunnels between like distortions shows their average, and one on another of the host's sites may differ.", "approximate_point_group": "C1", "shells": [{"nucleus": "¹⁰⁵Pd", "count": 1, "role": "the defect's own and the one with the most spin in HSE06", "place_Å": "0.00 0.00 0.00", "neighbours": "4 N at 2.01 to 2.26 Å and 1 Si at 2.41 Å", "spin_on_each_atom": {"HSE06": 0.662, "DD-PBE0": 0.663, "r²SCAN": 0.621, "PBEsol": 0.56}, "spin_in_its_sphere_in_HSE06": {"s": 0.008, "p": 0.015, "d": 0.538}, "isotropic_a_MHz": {"HSE06": -24.0, "DD-PBE0": -21.7, "r²SCAN": -19.6, "PBEsol": -59.5}, "core's_part_of_a_in_HSE06_MHz": 18.8, "axial_b_MHz": {"HSE06": 31.8, "DD-PBE0": 31.8, "r²SCAN": 27.9, "PBEsol": 27.4}, "principal_values_in_HSE06_MHz": [-81.7, 39.5, -29.9]}, {"nucleus": "¹⁴N", "count": 1, "place_Å": "0.27 2.08 0.35", "from_the_nearest_atom_with_the_most_spin_Å": 2.13, "neighbours": "2 Si at 1.65 Å and 1 Pd at 2.13 Å", "spin_on_each_atom": {"HSE06": 0.145, "DD-PBE0": 0.145, "r²SCAN": 0.164, "PBEsol": 0.17}, "spin_in_its_sphere_in_HSE06": {"s": 0.018, "p": 0.094}, "isotropic_a_MHz": {"HSE06": 49.8, "DD-PBE0": 49.8, "r²SCAN": 53.4, "PBEsol": 46.9}, "core's_part_of_a_in_HSE06_MHz": -6.28, "axial_b_MHz": {"HSE06": 7.05, "DD-PBE0": 7.04, "r²SCAN": 7.95, "PBEsol": 7.96}, "principal_values_in_HSE06_MHz": [63.9, 42.9, 42.6], "axis_of_b_in_HSE06": "0.10 0.97 0.22", "quadrupole_coupling_eQVzz/h_MHz": {"HSE06": -2.01, "DD-PBE0": -2.01, "r²SCAN": -2.08, "PBEsol": -2.06}, "η_in_HSE06": 0.13}, {"nucleus": "¹⁴N", "count": 1, "place_Å": "1.91 -0.44 0.43", "from_the_nearest_atom_with_the_most_spin_Å": 2.01, "neighbours": "2 Si at 1.63 to 1.65 Å and 1 Pd at 2.01 Å", "spin_on_each_atom": {"HSE06": 0.043, "DD-PBE0": 0.043, "r²SCAN": 0.049, "PBEsol": 0.055}, "spin_in_its_sphere_in_HSE06": {"s": 0.003, "p": 0.019}, "isotropic_a_MHz": {"HSE06": 7.66, "DD-PBE0": 7.63, "r²SCAN": 8.51, "PBEsol": 7.25}, "core's_part_of_a_in_HSE06_MHz": -1.4, "axial_b_MHz": {"HSE06": 2.14, "DD-PBE0": 2.13, "r²SCAN": 2.37, "PBEsol": 2.5}, "principal_values_in_HSE06_MHz": [11.9, 5.66, 5.38], "axis_of_b_in_HSE06": "-0.61 0.79 0.10", "quadrupole_coupling_eQVzz/h_MHz": {"HSE06": -1.61, "DD-PBE0": -1.61, "r²SCAN": -1.58, "PBEsol": -1.57}, "η_in_HSE06": 0.36}, {"nucleus": "²⁹Si", "count": 1, "place_Å": "1.83 2.62 0.39", "from_the_nearest_atom_with_the_most_spin_Å": 3.22, "neighbours": "4 N at 1.65 to 1.77 Å", "spin_on_each_atom": {"HSE06": 0.006, "DD-PBE0": 0.006, "r²SCAN": 0.006, "PBEsol": 0.008}, "spin_in_its_sphere_in_HSE06": {"s": -0.001, "p": 0.001, "d": 0.003}, "isotropic_a_MHz": {"HSE06": 7.5, "DD-PBE0": 7.48, "r²SCAN": 8.23, "PBEsol": 5.76}, "axial_b_MHz": {"HSE06": -1.07, "DD-PBE0": -1.07, "r²SCAN": -1.24, "PBEsol": -1.33}, "principal_values_in_HSE06_MHz": [9.11, 8.03, 5.37], "axis_of_b_in_HSE06": "0.80 -0.54 -0.25"}, {"nucleus": "¹⁴N", "count": 1, "place_Å": "-2.18 -2.23 0.38", "from_the_nearest_atom_with_the_most_spin_Å": 3.14, "neighbours": "3 Si at 1.72 to 1.77 Å", "spin_on_each_atom": {"HSE06": 0.023, "DD-PBE0": 0.023, "r²SCAN": 0.026, "PBEsol": 0.028}, "spin_in_its_sphere_in_HSE06": {"s": 0.002, "p": 0.011}, "isotropic_a_MHz": {"HSE06": 4.79, "DD-PBE0": 4.79, "r²SCAN": 5.82, "PBEsol": 5.23}, "core's_part_of_a_in_HSE06_MHz": -0.83, "axial_b_MHz": {"HSE06": 1.02, "DD-PBE0": 1.02, "r²SCAN": 1.2, "PBEsol": 1.11}, "principal_values_in_HSE06_MHz": [6.83, 3.79, 3.76], "axis_of_b_in_HSE06": "0.86 0.42 -0.29", "quadrupole_coupling_eQVzz/h_MHz": {"HSE06": -2.24, "DD-PBE0": -2.24, "r²SCAN": -2.17, "PBEsol": -2.06}, "η_in_HSE06": 0.22}, {"nucleus": "¹⁴N", "count": 1, "place_Å": "1.62 -0.47 -2.52", "from_the_nearest_atom_with_the_most_spin_Å": 3.03, "neighbours": "3 Si at 1.72 to 1.80 Å", "spin_on_each_atom": {"HSE06": 0.009, "DD-PBE0": 0.009, "r²SCAN": 0.008, "PBEsol": 0.011}, "spin_in_its_sphere_in_HSE06": {"s": 0.001, "p": 0.004}, "isotropic_a_MHz": {"HSE06": 4.42, "DD-PBE0": 4.42, "r²SCAN": 3.67, "PBEsol": 5.44}, "core's_part_of_a_in_HSE06_MHz": -0.25, "axial_b_MHz": {"HSE06": 0.47, "DD-PBE0": 0.47, "r²SCAN": 0.47, "PBEsol": 0.49}, "principal_values_in_HSE06_MHz": [5.35, 3.99, 3.92], "axis_of_b_in_HSE06": "-0.59 -0.34 0.73", "quadrupole_coupling_eQVzz/h_MHz": {"HSE06": -2.23, "DD-PBE0": -2.23, "r²SCAN": -2.15, "PBEsol": -2.06}, "η_in_HSE06": 0.13}, {"nucleus": "¹⁴N", "count": 1, "place_Å": "-1.46 0.11 -1.44", "from_the_nearest_atom_with_the_most_spin_Å": 2.06, "neighbours": "3 Si at 1.68 to 2.12 Å and 1 Pd at 2.06 Å", "spin_on_each_atom": {"HSE06": 0.029, "DD-PBE0": 0.029, "r²SCAN": 0.035, "PBEsol": 0.042}, "spin_in_its_sphere_in_HSE06": {"s": 0.001, "p": 0.013}, "isotropic_a_MHz": {"HSE06": 0.99, "DD-PBE0": 0.98, "r²SCAN": 1.53, "PBEsol": 0.78}, "core's_part_of_a_in_HSE06_MHz": -1.11, "axial_b_MHz": {"HSE06": 2.12, "DD-PBE0": 2.11, "r²SCAN": 2.33, "PBEsol": 2.3}, "principal_values_in_HSE06_MHz": [5.23, -1.36, -0.89], "axis_of_b_in_HSE06": "0.10 0.69 0.72", "quadrupole_coupling_eQVzz/h_MHz": {"HSE06": 1.12, "DD-PBE0": 1.12, "r²SCAN": 1.12, "PBEsol": 1.07}, "η_in_HSE06": 0.52}, {"nucleus": "¹⁴N", "count": 1, "place_Å": "1.73 4.39 0.40", "from_the_nearest_atom_with_the_most_spin_Å": 4.73, "neighbours": "3 Si at 1.72 to 1.77 Å", "spin_on_each_atom": {"HSE06": 0.011, "DD-PBE0": 0.011, "r²SCAN": 0.013, "PBEsol": 0.015}, "spin_in_its_sphere_in_HSE06": {"s": 0.001, "p": 0.006}, "isotropic_a_MHz": {"HSE06": 3.98, "DD-PBE0": 3.96, "r²SCAN": 4.9, "PBEsol": 4.79}, "core's_part_of_a_in_HSE06_MHz": -0.42, "axial_b_MHz": {"HSE06": 0.54, "DD-PBE0": 0.53, "r²SCAN": 0.69, "PBEsol": 0.72}, "principal_values_in_HSE06_MHz": [5.05, 3.47, 3.4], "axis_of_b_in_HSE06": "0.72 0.69 -0.05", "quadrupole_coupling_eQVzz/h_MHz": {"HSE06": -2.36, "DD-PBE0": -2.36, "r²SCAN": -2.27, "PBEsol": -2.18}, "η_in_HSE06": 0.17}], "agreement_between_methods": {"about": "Each is against HSE06. The overlap is 1 − Σ|s − s′|/Σ(|s| + |s′|) over all atoms, and is 1 where their spins are the same. The counts and the mean are over the shells above that have a principal value of 5 MHz or more in HSE06, and the mean is of the changes' sizes, in the principal value whose axis lies nearest to that of HSE06's largest. DD-PBE0 has nearly HSE06's share of exact exchange in this host, so their agreement is little test.", "DD-PBE0": {"overlap_of_the_atoms'_spins": 1.0, "shells_with_the_same_sign_of_a": "8 of 8", "same_strongest_shell": true, "mean_change_in_the_largest_principal_value_percent": 1}, "r²SCAN": {"overlap_of_the_atoms'_spins": 0.95, "shells_with_the_same_sign_of_a": "8 of 8", "same_strongest_shell": true, "mean_change_in_the_largest_principal_value_percent": 15}, "PBEsol": {"overlap_of_the_atoms'_spins": 0.9, "shells_with_the_same_sign_of_a": "8 of 8", "same_strongest_shell": true, "mean_change_in_the_largest_principal_value_percent": 14}}, "host_crystal": {"space_group": "P6_3/m", "primitive_cell_Å": ["0.0000 0.0000 -2.9061", "3.8027 -6.5865 0.0000", "-7.6055 0.0000 0.0000"], "supercell_matrix": [[0, 2, 1], [0, 1, -1], [-4, -1, 0]], "nearest_image_Å": 13.2}, "run_times": ["a rough start in PBEsol or PBEsol+U, an HSE06 relaxation, and the couplings in HSE06 and then in the three other methods, in VASP (168 atoms): 6,799 s on 16 vCPUs (AMD EPYC)."]}